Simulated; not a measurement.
{"formula": "BaZnSnS4", "space_group": "Fdd2", "property": "electronic permittivity and Born charges", "method": {"name": "HSE06 perturbation theory, with the ions held, on the structure from r²SCAN+rVV10", "program": "dft", "known_error": "In our tests of HSE06 on 19 crystals without moments, the electronic permittivity was typically 2% from the measured one, and at worst 35% too low."}, "notes": ["The indices and the reflectance, at normal incidence, hold well below the gap and above the vibrations, and the polarisability is by Clausius and Mossotti's relation. A single permittivity is a mean over directions, and the single index and the reflectance follow from the mean electronic permittivity. The principal indices are listed lowest first, and the birefringence is their spread.", "Tensors have x along a and y in the plane of a and b, and a Born tensor is that of the atom at its site's listed position, with a row for each direction of the field. An element's sites are numbered in the structure's order.", "The structure's stability wasn't tested in HSE06.", "The values leave out spin–orbit coupling.", "The remaining notes are on the crystal's structure and ground state.", "The gap in r²SCAN+rVV10 is typically 20 to 30% too narrow, by our tests."], "caution": "Some of these results are doubtful; see the notes after them.", "structure": {"cell": {"a": 21.391, "b": 21.868, "c": 12.689}, "sites": [["Ba", "8a", 0, 0, 0.0034], ["Ba", "8a", 0, 0, 0.5], ["Ba", "16b", 0.001, 0.2482, 0.0019], ["Zn", "16b", 0.0723, 0.1253, 0.2143], ["Zn", "16b", 0.1115, 0.1246, 0.7501], ["Sn", "16b", 0.0701, 0.375, 0.2917], ["Sn", "16b", 0.1132, 0.3757, 0.752], ["S", "16b", 0.0277, 0.3759, 0.6327], ["S", "16b", 0.0327, 0.124, 0.8718], ["S", "16b", 0.0457, 0.1261, 0.3886], ["S", "16b", 0.0482, 0.3742, 0.1083], ["S", "16b", 0.1248, 0.4573, 0.3776], ["S", "16b", 0.1263, 0.4569, 0.8791], ["S", "16b", 0.125, 0.0431, 0.1294], ["S", "16b", 0.1245, 0.0432, 0.6266]], "relaxed_in": "r²SCAN+rVV10", "starting_structure": "a measured one from the Crystallography Open Database"}, "values": {"electronic_permittivity": 4.73, "refractive_index": 2.18, "principal_refractive_indices": [2.068, 2.192, 2.263], "birefringence": 0.195, "reflectance_below_the_gap": 0.137, "electronic_polarisability_Å3_per_formula_unit": 24.6, "electronic_permittivity_tensor": [[4.8, 0, 0], [0, 4.28, 0], [0, 0, 5.12]], "born_charges_e": [{"site": "Ba1", "mean": 2.67, "tensor": [[2.62, -0.31, 0], [0, 2.98, 0], [0, 0, 2.4]]}, {"site": "Ba2", "mean": 2.68, "tensor": [[2.98, 0.02, 0], [-0.01, 3.04, 0], [0, 0, 2.01]]}, {"site": "Ba3", "mean": 2.67, "tensor": [[2.8, 0.15, 0.25], [0.01, 3.01, -0.01], [-0.05, 0.11, 2.21]]}, {"site": "Zn1", "mean": 1.95, "tensor": [[2.21, 0.03, 0.08], [0.01, 1.25, 0.01], [-0.58, -0.02, 2.39]]}, {"site": "Zn2", "mean": 1.99, "tensor": [[2.05, -0.02, -0.42], [-0.01, 1.42, 0], [0.17, 0.01, 2.5]]}, {"site": "Sn1", "mean": 2.93, "tensor": [[3.18, -0.06, -0.11], [-0.03, 2.18, 0], [0.37, -0.04, 3.44]]}, {"site": "Sn2", "mean": 3.03, "tensor": [[3.18, 0.05, 0.34], [0.02, 2.5, 0.01], [-0.03, 0.03, 3.4]]}, {"site": "S1", "mean": -1.94, "tensor": [[-2.54, -0.03, -0.3], [-0.01, -1.42, 0.01], [-0.31, 0.01, -1.86]]}, {"site": "S2", "mean": -1.92, "tensor": [[-2.44, 0.03, -0.02], [0.01, -1.4, 0], [0.05, 0, -1.92]]}, {"site": "S3", "mean": -1.96, "tensor": [[-1.92, -0.01, -0.19], [-0.01, -1.52, 0], [-0.18, 0, -2.43]]}, {"site": "S4", "mean": -1.92, "tensor": [[-1.67, 0.01, 0.21], [0, -1.48, 0], [0.14, -0.01, -2.62]]}, {"site": "S5", "mean": -1.87, "tensor": [[-2.18, -0.06, -0.05], [-0.11, -1.85, 0.01], [-0.18, 0.08, -1.59]]}, {"site": "S6", "mean": -1.88, "tensor": [[-1.65, -0.03, 0.19], [-0.05, -1.92, -0.08], [0.3, -0.08, -2.07]]}, {"site": "S7", "mean": -1.88, "tensor": [[-2.14, -0.14, 0.05], [-0.13, -1.9, 0.08], [0.18, 0.06, -1.59]]}, {"site": "S8", "mean": -1.88, "tensor": [[-1.68, 0.04, -0.19], [-0.04, -1.89, -0.01], [-0.29, -0.04, -2.07]]}]}, "ground_state": {"method": "r²SCAN+rVV10", "program": "dft", "energy_above_hull_meV_per_atom": 10, "magnetic_order": "none"}, "notes_on_the_results": {"notes": ["Those differ slightly, which adds to the error of any difference between the runs, and can by itself fail a check.", "The field's k-mesh was a little too coarse. So HSE06's response is corrected by two thirds of the change that r²SCAN shows from that mesh to a converged one, since HSE06's electronic permittivity changed by about that share in our tests. Uncorrected, the mean electronic permittivity is 4.66."]}, "run_times": {"this_property": ["HSE06 single point (56 atoms, 4 k-points): 3.5 min on 16 vCPUs (Intel Xeon).", "HSE06 DFPT permittivity and Born charges with their ground state (56 atoms, 4 k-points): 70 min on 32 vCPUs (Intel Xeon).", "r²SCAN DFPT permittivity and Born charges with their ground state (56 atoms, 4 k-points): 14 min on 16 vCPUs (Intel Xeon).", "r²SCAN DFPT permittivity and Born charges with their ground state (56 atoms, 16 k-points, further k-points of its own for the field's response): 2.2 min on 16 vCPUs (Intel Xeon).", "Together these used 43 vCPU-hours."]}}